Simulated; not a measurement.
{"formula": "Ta4CS5", "space_group": "C2/m", "property": "optical response and colour of a metal", "method": {"name": "r²SCAN", "program": "dft", "known_error": "In our tests on 21 metals, its reflectance near 633 nm missed the measured one by 4 percentage points in the median, but by 19 to 28 in copper, TiN and AuAl₂, and in an earlier test by 38 in VN."}, "notes": ["The spectrum is that of independent particles, without local fields or spin–orbit coupling. The free electrons' damping isn't calculated, but taken as 0.1 eV. The transitions between bands are smeared by 0.1 eV, and their lifetimes, which would smooth peaks and dips, are left out.", "A reflectance is a flat surface's at normal incidence, and the colour is that of its mirror reflection in daylight. They and ε are means over polarisations. The film is free-standing and has that mean ε, and the sunlight is AM1.5G. The sphere is far smaller than the wavelength, and a value for a range is a mean over photon energy.", "The lowest plasmon is taken as the first energy at which ε₁ rises through zero with an ε₂ under 2, or under 5 if that zero is sharp. The strongest peak of energy loss can lie far higher. Over 8 eV ε₁ often grazes zero, so the plasmon can be many eV wide, and another zero could have counted. Its energy hasn't been tested against measurement."], "caution": "Some of these results are doubtful; see the notes after them.", "values": {"unscreened_plasma_energy_of_free_electrons_eV": 2.9, "least_unscreened_plasma_energy_over_polarisations_eV": 0.64, "polarisation_of_plasmon_and_onset": "in the direction in which the crystal conducts best", "lowest_plasmon_eV": 22.02, "interband_onset_eV": null, "reflectance_percent": {"450 nm": 44, "550 nm": 46, "633 nm": 46, "650 nm": 46}, "permittivity_at_633_nm": {"ε1": 12, "ε2": 15}, "interband_ε2": {"0.5 eV": 5.6, "0.75 eV": 5.6, "1 eV": 5.9, "1.25 eV": 7.6, "1.5 eV": 11, "2 eV": 14, "3 eV": 13, "5 eV": 8.0}, "colour_CIELAB": {"L*": 74, "a*": -1, "b*": 2, "C*": 2}, "sunlight_absorbed_by_an_opaque_piece_percent": 55, "daylight_through_a_10_nm_film_percent": 27, "width_of_hyperbolic_range_eV": 0.6, "absorption_of_a_small_sphere_in_water_um2_per_um3": {"400 to 700 nm": 13, "700 to 1350 nm": 4.0}, "mean_interband_ε2_from_800_to_2500_nm": 7.1}, "structure": {"cell": {"a": 15.254, "b": 3.363, "c": 6.912, "beta": 103.43}, "sites": [["Ta", "4i", 0.1416, 0, 0.0751], ["Ta", "4i", 0.4987, 0, 0.2106], ["C", "2a", 0, 0, 0], ["S", "2c", 0, 0, 0.5], ["S", "4i", 0.3287, 0, 0.1658], ["S", "4i", 0.338, 0, 0.6609]], "relaxed_in": "r²SCAN", "starting_structure": "a calculated one from the Alexandria database"}, "ground_state": {"method": "r²SCAN", "program": "dft", "energy_above_hull_meV_per_atom": 45, "magnetic_order": "none"}, "notes_on_the_results": {"notes": ["The free electrons' plasma energy is 2.90 eV (4.8 along b, 1.4 along c and 0.6 perpendicular to the bc plane). The plasmon is given for light polarised in the direction in which the crystal conducts best. That polarisation's ε₁ first rises through zero at 1.07 eV, but with an ε₂ of 7.5 that is too damped to count as a plasmon. The lowest zero that is sharp, or has little loss, is the plasmon at 22.02 eV.", "Up to 8 eV, the mean ε₂ of the transitions between bands has local peaks of 17 at 2.4 eV and 9.7 at 5.7 eV. For light polarised in the direction in which the crystal conducts best, the ε₂ of the transitions between bands is already over 1 at 0.3 eV, the lowest energy that is looked at, so no onset is given. A clear window, in which it stays under 1 just above the plasmon, is looked for only where the plasmon lies under 5 eV.", "At 633 nm, depending on the polarisation, the reflectance runs from 44 to 50%, a contrast of 7 points by the unrounded values.", "The absorption of a small sphere of it in water has no strong, clear peak between 0.5 and 5 eV, but rises to 31 μm² per μm³ by 5 eV. The sphere's plasmon needs ε₁ near −3.5 and a small ε₂.", "From 0.3 eV, the lowest energy that is looked at, to 0.90 eV the crystal is hyperbolic: ε₁ is negative for one polarisation and positive for another, and in both larger in size than ε₂. The loss matters least at 0.49 eV, where ε is −72 + 24i along b and 14 + 4.7i perpendicular to the ab plane. Its upper end is set by the negative ε₁, and just beyond it ε is −8.2 + 8.6i along b.", "Its free electrons move almost only along one direction. Such a metal often opens a gap by a Peierls distortion, which needs a larger cell or less symmetry than the relaxation allows."]}, "run_times": {"this_property": ["r²SCAN single point with independent-particle optics (10 atoms, 405 k-points, 117 bands, k·p interpolation between the k-points): 36 s on 16 vCPUs (AMD EPYC)."]}}